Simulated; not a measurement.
{"formula": "YCuW2O8", "space_group": "P-1", "property": "point defect", "of": {"defect": "Mg on Cu's site"}, "method": {"name": "r²SCAN supercell at one k-point, searched from several starting structures in PBEsol, relaxed in VASP, given its energies by single points in our DFT code, corrected for its size, and set against HSE06's band edges", "program": "VASP 6.6.1 for the supercells' structures, with our DFT code for their energies, our DFT code for the band edges and the permittivity, and pydefect 0.10.1 for the correction", "known_error": "Twenty donors' levels were 0.15 eV from measured ones on average, but the seven deeper than 0.1 eV were 0.4 off and the worst 1.4; formation energies were 0.5 eV off for Schottky and Frenkel pairs, nearly all in halides, and a like calculation of neutral oxygen vacancies was 0.8 eV off. All those tests but the oxygen vacancies' had VASP's energies for the supercells, and not our DFT code's. The cells weren't relaxed again in our DFT code, which would usually change the energies only slightly. A capture's relaxation and emission peak are more sensitive to that."}, "notes": ["Charges from +1 to −1 were calculated, in a supercell of 72 atoms whose images lie 10.0 Å apart. There, at one mean-value k-point, away from Γ, VASP relaxed eleven defect structures with PBEsol, and then, with r²SCAN, the best at each charge that the defect held. A relaxation stops, often at its first step in the second functional, once it is predicted to gain under 4 meV more in the first or 8 meV in the second, and that gain is counted. One that runs out of steps may have up to 50 meV left. The size correction (after Kumagai and Oba) uses a static permittivity of 12 to 23 by axis.", "Only the nearest neighbours are listed, so longer bonds may be left out.", "The remaining notes are on the crystal's structure and ground state.", "A real form can lie above another if it is made at high pressure or temperature. DFT can also misrank two forms, as r²SCAN puts rutile above anatase, and hcp Co above bcc.", "r²SCAN binds monovalent Cu in oxides too weakly against divalent Cu and the metal, by about 0.1 eV for each Cu atom in our test against measurement. So it makes Cu₂O unstable against CuO and Cu, though the real one is stable.", "r²SCAN puts Cu's and Ag's filled d levels too high, so such a compound's gap is typically 0.8 to 1.5 eV too narrow, and can close."], "caution": "Some of these results are doubtful; see the notes after them.", "values": {"host_band_gap_eV": 2.36, "stable_charges": [1, 0], "further_charges_may_be_stable": true, "transition_levels": [{"charges": "+1/0", "above_valence_band_eV": 1.86, "below_conduction_band_eV": 0.5, "kind": "electron localised at the defect"}], "formation_energy_with_fermi_level_at_valence_band_top_eV": {"+1": -0.08, "0": 1.79}, "formation_energy_with_fermi_level_in_mid_gap_eV": 1.1, "growth_for_these_energies": {"favours_the_defect": "most", "chemical_potentials_from_elements_at_0_K_eV": {"Mg": -5.13, "Cu": 0.0}, "in_equilibrium_with": ["the phases into which the crystal would decompose, in its place", "solid CuO from the Materials Project", "solid WO₃ from the Materials Project", "solid MgWO₄ from the Materials Project"]}, "unpaired_electrons": {"+1": 0, "0": 1}, "capture_of_a_carrier": {"charge_before": 0, "captures": "hole", "zero_phonon_line_eV": 1.86, "relaxation_energy_eV": 0.76, "mean_phonon_energy_meV": 69, "huang_rhys_factor": 11.1, "classical_barrier_to_nonradiative_capture_eV": 0.4, "emission_peak_if_radiative_eV": 1.1, "emission_width_at_300_K_eV": 0.58}}, "structure": {"cell": {"a": 4.999, "b": 6.013, "c": 6.038, "alpha": 109.62, "beta": 91.91, "gamma": 113.13}, "sites": [["Y", "1a", 0, 0, 0], ["Cu", "1f", 0.5, 0, 0.5], ["W", "2i", 0.2439, 0.4799, 0.6714], ["O", "2i", 0.007, 0.255, 0.7868], ["O", "2i", 0.0323, 0.6935, 0.6685], ["O", "2i", 0.457, 0.2958, 0.5242], ["O", "2i", 0.4906, 0.2662, 0.0717]], "relaxed_in": "r²SCAN", "starting_structure": "a calculated one from the Materials Project"}, "ground_state": {"method": "r²SCAN", "program": "our DFT code", "energy_above_hull_meV_per_atom": 21, "magnetic_order": "none"}, "notes_on_the_results": {"notes": ["Aligned by the mean electrostatic potential, HSE06's valence-band top lies 0.74 eV below r²SCAN's, and its conduction-band bottom 0.34 eV above r²SCAN's, whose gap is 1.28 eV with the supercell's settings. These values leave out spin–orbit coupling, which narrows the ground state's gap by 0.03 eV. Unless it is said below, a deep level stays put while those edges move, so its depth changes by that edge's shift.", "The formation energies and levels are from single points in our DFT code with r²SCAN, at the same k-point, on the structures that VASP relaxed: the perfect cell's and the defect's at charges of +1, 0 and −1, and also as the trapped electron distorts it. The elements' energies are our DFT code's too, as the chemical potentials are. The structures, the spins, the orbitals that decide which states count and the relaxation that follows a capture are VASP's. So are r²SCAN's own gap and band edges above, and the energy by which the perfect crystal traps a carrier, which therefore compares only roughly with the energies here.", "At the level (+1/0) the electron is localised on a single W (one with 6 O neighbours). Its energy is taken from the orbital that it fills, in the distorted cell with that orbital empty, since r²SCAN would spread it out, and moves with the conduction-band bottom from r²SCAN to HSE06. It isn't known whether the defect can turn negative, since no starting structure put a second electron into the first one's distortion.", "At a charge of +1, it has 5 O at 2.02 to 2.26 Å, where Cu had 2 O at 1.83 Å, and lies 1.0 Å off the site. At a charge of 0 the defect has the localised electron. 64% of its orbital is on one W, with 15% in all on two O nearby. The W's 6 bonds to O, of 1.78 to 2.26 Å, change by between −0.01 and +0.10 Å.", "These energies put the crystal 21 meV per atom above its competing phases of other formulas, which is within the functional's error, so it is taken as level with them, which narrows the chemical potentials' range or fixes them.", "At a charge of 0 the defect can capture a hole from the valence-band top, which frees 1.86 eV. The atoms then move, by 3.1 amu^½ Å in mass-weighted distance, and give 0.76 eV to phonons, so the emission peaks at 1.10 eV. Of that relaxation, 0.24 eV is the correction for the cell's size, mostly for the ions' polarisation beyond it. The motion and its forces are only those within the cell. By the forces that set off that motion, the phonons' mean energy is 69 meV, and so the Huang–Rhys factor is 11. That makes the band 0.54 eV wide at half its height in the cold, and 0.58 eV at 300 K. The two states' parabolas cross 0.40 eV up, which is the classical barrier to capture without light. Any error in HSE06's gap passes into these energies. Stiff modes rule the phonons' mean energy, so the Huang–Rhys factor is a lower bound. The hole is taken from its band's edge, though by this method it first traps itself in this crystal, by 0.26 eV, which would lower the zero-phonon line by as much. In our tests in GaN, this method's emission peaks were 0.15 to 0.9 eV too low.", "At a charge of −1 the extra electrons spread widely from each of the search's usual starting structures that settled in PBEsol, whose conduction band lies too low. So three distorted starting structures were relaxed again at a k-point where that band lies 0.19 eV higher. None gave a settled structure with those electrons localised in the gap. A DX centre isn't ruled out.", "By this method an electron also traps itself in the perfect crystal, by 0.24 eV, so no more than the rest of its depth binds it to the defect.", "O₂ is taken as no richer than at 1000 K and 1 bar, and all else is at 0 K. With the Fermi level less than 0.08 eV above the valence-band top its energy is below zero, so it would form until it had pushed the Fermi level back.", "The remaining notes are on the crystal's structure and ground state.", "Another structure of this formula, a measured one (COD 2002699) in space group P2/c, lies 6 meV per atom below the crystal."]}, "run_times": {"this_property": ["Our DFT code, r²SCAN single point (12 atoms, 64 k-points): 11 s on 4 vCPUs (Intel Xeon).", "Our DFT code, HSE06 single point with band energies (12 atoms, 120 k-points, bands at 4 k-points): 2.4 min on 16 vCPUs (Intel Xeon).", "Our DFT code, r²SCAN single point with band energies (12 atoms, 150 k-points, bands at 4 k-points): 19 s on 4 vCPUs (Intel Xeon).", "Our DFT code, r²SCAN DFPT Γ-point phonons, permittivity and Born charges with their ground state (12 atoms, 120 k-points, further k-points of its own for the field's response): 53 s on 16 vCPUs (AMD EPYC).", "pydefect, finite-size charge corrections, 18 runs: 2 to 4 s each on 4 vCPUs, summing to 50 s.", "Our DFT code, r²SCAN single point, 5 runs (72 atoms, 1 k-point): from 19 s to 43 s (spin-polarised) on 4 vCPUs (Intel Xeon), summing to 2.5 min.", "Our DFT code, r²SCAN single point with band energies (12 atoms, 150 k-points, bands at 16 k-points): 35 s on 4 vCPUs (Intel Xeon).", "Its runs, timed or not, include those on the perfect crystal, and any on an element, but not those behind its hull of competing phases."]}}